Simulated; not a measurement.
{"formula": "Cs2CuNbSe4", "space_group": "Fddd", "property": "the gap, split-off energies, and Rashba and valley splittings of an insulator", "method": {"name": "a study of the band edges with spin–orbit coupling, starting from the crystal as relaxed in r²SCAN+rVV10", "program": "dft", "settings": {"functional": "r2SCAN"}, "run_in": "r²SCAN with spin–orbit coupling", "as_run": ["The DFT code calculated the crystal again in r²SCAN with spin–orbit coupling, self-consistently and with no atom moved."], "in_general": "The DFT code finds the band edges self-consistently with spin–orbit coupling, on the ground state's structure. A Rashba or other linear coefficient is half the slope at which the spins' branches part, from where time reversal joins them. In r²SCAN, split-off energies lie typically 5% under the measurements in Carrier and Wei (arXiv:cond-mat/0403409). One giant Rashba splitting matches Sakano's photoemission (arXiv:1205.3005). The gaps are too narrow. The DFT code gives the levels and spins. Our own scripts take their differences and slopes, and take the crystal field out of a split-off energy by Hopfield's model."}, "notes": ["The DFT code calculated the crystal again in r²SCAN with spin–orbit coupling, self-consistently and with no atom moved.", "The crystal has an inversion, which with time reversal keeps every level twofold, so no band's spins are split."], "structure": {"origin_choice": 2, "cell": {"a": 5.773, "b": 14.454, "c": 25.259}, "sites": [["Cs", "16g", 0.125, 0.125, 0.4461], ["Cu", "8a", 0.125, 0.125, 0.125], ["Nb", "8b", 0.125, 0.125, 0.625], ["Se", "32h", 0.1219, 0.2796, 0.9295]], "relaxed_in": "r²SCAN+rVV10", "starting_structure": "a measured one from the Crystallography Open Database"}, "values": {"band_gap_with_spin–orbit_coupling_in_r²SCAN_in_eV": 1.86, "split-off_energy_of_the_valence_edge_in_r²SCAN_in_eV": null, "spin_splitting_at_the_valence_edge_in_r²SCAN_in_meV": 0, "linear_coefficient_of_the_valence_edge's_spin_splitting_in_r²SCAN_in_eV_Å": 0, "share_of_Rashba's_pattern_in_the_valence_edge's_spins_in_r²SCAN_in_%": 0, "share_of_the_valence_edge's_spins_on_one_axis_in_r²SCAN_in_%": null, "overall_share_of_the_valence_edge's_spins_on_one_axis_in_r²SCAN_in_%": null, "split-off_energy_of_the_conduction_edge_in_r²SCAN_in_eV": null, "spin_splitting_at_the_conduction_edge_in_r²SCAN_in_meV": 0, "linear_coefficient_of_the_conduction_edge's_spin_splitting_in_r²SCAN_in_eV_Å": 0, "share_of_Rashba's_pattern_in_the_conduction_edge's_spins_in_r²SCAN_in_%": 0, "share_of_the_conduction_edge's_spins_on_one_axis_in_r²SCAN_in_%": null, "overall_share_of_the_conduction_edge's_spins_on_one_axis_in_r²SCAN_in_%": null, "valley_splitting_of_the_valence_edge_in_r²SCAN_in_meV": 0}, "notes_on_the_results": {"notes": ["Band gap with the coupling: 1.86 eV, indirect, from a point near k = (0.53, 0.01, 0.86) to Γ, against 1.89 eV without it. Here k is in the reciprocal axes of the conventional cell.", "Without the coupling, neither edge is a threefold level that lies clear of the other bands, so no split-off energy is given."]}, "run_times": {"this_calculation": ["r²SCAN single point, 2 runs (16 atoms): 13 s (20 k-points) and 23 s (80 k-points) on 4 vCPUs (AMD EPYC).", "r²SCAN single point with band energies, 3 runs (16 atoms, 20 k-points): from 7 s (bands at 27 k-points) to 17 s (bands at 45 k-points) on 16 vCPUs, summing to 38 s.", "r²SCAN+SOC single point with band energies (16 atoms, 20 k-points, with a search for the band edges over many further k-points): 20 s on 16 vCPUs (AMD EPYC).", "Together these used 18 vCPU-minutes."]}}